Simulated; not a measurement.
{"property": "XPS core-level shifts at a defect", "host": "α-Al₂O₃", "formula": "Al2O3", "space_group": "R-3c", "defect": "C on a site of Al next to Ca on a site of Al", "symbol": "C_Al–Ca_Al(0)", "charge": 0, "series": ["Core-level shifts of Ca in α-Al₂O₃", "Core-level shifts of C in α-Al₂O₃", "Core-level shifts of the host's atoms around a guest on a site of Al next to Ca on a site of Al in α-Al₂O₃"], "method": "Every value is calculated by DFT, and not measured, in the plane-wave PAW program VASP 6.6.1. The cell has 190 sites, on a lattice from r²SCAN in our DFT code, with one mean-value k-point, a cutoff of 410 eV and the PAW files Al_GW, C, Ca_sv and O. The start is the lowest state of this charge in an earlier search of many sites, shapes and spins, in r²SCAN and HSE06. Its relaxation is in the meta-GGA r²SCAN, as a closed shell. That state's bonds, charges and core levels are used to choose at most three atoms, within 5.5 Å of the defect. On that structure, r²SCAN, the screened hybrid HSE06 and the GGA PBEsol give each one's binding energy as the difference of two total energies (ΔSCF), without and with a whole core hole. Its electron leaves the cell, the valence electrons relax, and the atoms and the other core electrons are held. The hole has no spin, and there is no spin–orbit coupling. Such an energy holds a constant of the PAW file, so only its shift is given, from a reference in the same supercell. Our own code aligns each cell with the perfect one by its far atoms' core levels, and takes out the potential of a charged defect's images, as Kumagai and Oba's point charges (Phys. Rev. B 89, 195205) in the crystal's calculated static permittivity. Bader charges are from critic2, with the smooth valence density summed in the whole density's basins, so they can differ from all-electron ones. The warm-ups start from neutral atoms' density, which in a charged cell draws a harmless warning from VASP's mixer (BRMIX).", "definitions": "A positive shift is to a higher binding energy. It's that between two peaks of one sample, with one Fermi level, in the limit of few defects. A defect that moves the Fermi level also moves all the peaks together, which isn't counted. A charged defect's own potential is counted, with no screening by free carriers or by a nearby defect of the other sign. The initial-state part is from the Kohn–Sham core level in the ground state, and the screening part is the rest, which is negative where the electrons screen the hole better than at the reference. The final state is the one that an SCF with a closed shell reached, and there are no satellites, widths or intensities. Few atoms lie beside a dilute defect, so a shift doesn't show that its peak could be seen. A small v is a vacancy.", "lab_check": "This method missed its lab check, whose mark was a mean miss of 25%. On 36 shifts of a host's atom with one or two known bonds changed, r²SCAN's mean miss was 0.63 eV, or 56% of the measured shifts' mean size (59% in HSE06 and 52% in PBEsol). Of the 34 that were measured at 0.3 eV or more, it gave 33 the right sign and 1 almost no shift, but it gave the smaller shift of Si–H in silicon the wrong sign. All are lines of O, C, Si, Ge or As, so no metal's line was checked, and none was measured at a lone defect in a bulk crystal. They are of the same bond at a surface, at an interface or in a film, where its strain, screening and charge differ. Our shift was too large in 13 of the 14 where our defect was charged (mostly O–H), and too small in 15 of the 22 where it was neutral. On 6 shifts between two forms of a guest, mostly in heavily doped or implanted samples, r²SCAN's mean miss was 2.55 eV (89%), with every sign right. Most of that miss is from two shifts in SiO₂ between forms of opposite charge, which it made about 2.5 times too large.", "known_error": "In our tests in r²SCAN, a cell about twice as large moved 35 shifts at 16 charged defects by a mean 0.02 eV (1.5% of their mean size) and at most 0.08, and 12 shifts at 6 neutral ones by a mean 0.04 eV (6%) and at most 0.15, at a deep defect in silicon. A cutoff of 600 eV with harder PAW files for the light elements moved 20 shifts by a mean 0.01 eV (0.7%). Like atoms' core levels in the perfect cells differ by up to 0.04 eV, and mostly by under 0.01, so a shift of under 0.1 eV means little. Searching 61 defects again, with three times the random moves, found a lower state at 7 of their 183 stable charges (4%).", "lines": [{"line": "Ca 2p", "atom": "Ca1", "which": "the defect's own Ca", "neighbours_in_r²SCAN": "6 O at 2.06 to 2.32 Å and 1 C at 2.99 Å", "Bader_charge_in_r²SCAN_e": 1.51, "against": "the line of Ca_Al(-1) in the same crystal", "shift_eV": {"r²SCAN": 0.93, "HSE06": 0.93, "PBEsol": 0.88}, "agreement_between_methods": "The three methods agree on the sign. They span 0.05 eV, or 5% of their mean size.", "parts_in_r²SCAN_eV": {"initial_state": 0.95, "screening": -0.02}, "alignment_and_images_included_in_r²SCAN_eV": 0.32, "reference_sites_in_r²SCAN": [{"neighbours": "6 O at 2.08 to 2.29 Å", "Bader_charge_e": 1.49}]}, {"line": "C 1s", "atom": "C2", "which": "the defect's own C", "neighbours_in_r²SCAN": "3 O at 1.25 to 1.33 Å and 1 Ca at 2.99 Å", "Bader_charge_in_r²SCAN_e": 2.33, "against": "the line of C_Al(+1) in the same crystal", "note": "With the hole in the reference the lowest empty level lies only 0.16 eV in r²SCAN and 0.14 eV in PBEsol above the highest filled one, at this k-point. So some charge may have fallen towards that hole, or another final state may lie close by, and this shift is less sure.", "shift_eV": {"r²SCAN": -0.51, "HSE06": -0.51, "PBEsol": -0.5}, "agreement_between_methods": "The three methods agree on the sign. They span 0.01 eV, or 2% of their mean size.", "parts_in_r²SCAN_eV": {"initial_state": -0.57, "screening": 0.06}, "alignment_and_images_included_in_r²SCAN_eV": -0.31, "reference_sites_in_r²SCAN": [{"neighbours": "3 O at 1.30 Å", "Bader_charge_e": 2.31}]}, {"line": "O 1s", "atom": "O3", "which": "the O whose bonds the defect changes most, or one of several such, which is on or near a site of its own, 1.3 Å from the nearest part of the defect", "neighbours_in_r²SCAN": "1 C at 1.25 Å, 1 Al at 2.13 Å and 1 Ca at 2.14 Å", "Bader_charge_in_r²SCAN_e": -1.34, "against": "the line of O in the perfect crystal", "shift_eV": {"r²SCAN": 2.02, "HSE06": 2.04, "PBEsol": 1.9}, "agreement_between_methods": "The three methods agree on the sign. They span 0.14 eV, or 7% of their mean size.", "parts_in_r²SCAN_eV": {"initial_state": 1.93, "screening": 0.09}, "alignment_and_images_included_in_r²SCAN_eV": -0.01, "reference_sites_in_r²SCAN": [{"neighbours": "4 Al at 1.86 to 1.97 Å", "Bader_charge_e": -1.67}]}], "structure_in_r²SCAN": {"shape": "One Ca lies 0.31 Å from a 6-fold site of Al, with 6 O at 2.06 to 2.32 Å and 1 C at 2.99 Å. One C lies 0.83 Å from a 6-fold site of Al, with 3 O at 1.25 to 1.33 Å. Those two atoms are 2.99 Å apart.", "largest_force_eV_per_Å": 0.03, "triplet_above_the_closed_shell_at_this_structure_and_k_point_eV": 4.78, "nearest_and_most_shifted_atoms": {"columns": "atom, x, y and z (Å from the defect's middle), Bader charge (e), and initial-state shift (eV; Al 2p, C 1s, Ca 2p and O 1s) from its own site in the perfect crystal, or for one of the defect's own atoms from its reference", "rows": ["Ca1 0.034 -1.468 0.293 +1.51 +0.95", "C2 -0.033 1.468 -0.293 +2.33 -0.57", "O3 0.689 0.448 -0.383 -1.34 +1.93", "O4 -1.322 1.382 -0.208 -1.37 +2.44", "O5 0.597 2.634 -0.196 -1.42 +2.71", "O6 0.820 -3.275 -0.296 -1.62 -0.85", "O7 -1.957 -1.296 -0.320 -1.62 -0.51", "O8 1.509 -1.411 2.020 -1.63 -0.36", "O9 -0.772 -2.822 1.987 -1.64 -0.58", "O10 -0.842 -0.148 1.985 -1.64 -0.40", "O11 -0.793 2.620 -2.523 -1.64 -1.06", "O12 -0.944 2.694 1.958 -1.67 +0.19", "O13 1.526 1.266 -2.567 -1.64 -1.22", "O14 1.619 1.374 1.924 -1.67 +0.41", "O15 -0.851 -0.078 -2.519 -1.65 -1.07", "Al16 -2.422 2.738 0.653 +2.51 +0.41", "Al17 -0.039 1.262 -3.572 +2.52 -0.69"]}, "references": {"C_Al(+1)": "One C lies 0.86 Å from a 6-fold site of Al, with 3 O at 1.30 Å.", "Ca_Al(-1)": "One Ca lies on a 6-fold site of Al, with 6 O at 2.08 to 2.29 Å."}, "primitive_cell_Å": ["-4.7596 0.0000 0.0000", "2.3798 -4.1219 0.0000", "-2.3798 1.3740 4.3321"], "supercell_matrix": [[-2, -3, -1], [0, 2, -1], [3, 0, -1]], "nearest_image_Å": 12.7}, "run_times": ["r²SCAN relaxation in VASP, with core levels and a triplet's single point, 3 runs (190 atoms): 694 to 993 s each on 16 vCPUs (AMD EPYC, Intel Xeon).", "r²SCAN relaxation of the perfect cell in VASP, with core levels and Bader charges (190 atoms): 284 s on 16 vCPUs (AMD EPYC).", "r²SCAN single point in VASP, and its Bader charges in critic2, 4 runs (190 atoms): 166 to 227 s each on 16 vCPUs (AMD EPYC).", "r²SCAN single points without a core hole and with each, in VASP, from a semilocal warm-up, 4 runs (190 atoms): 305 to 1,578 s each on 16 vCPUs (AMD EPYC).", "HSE06 single point without a core hole, in VASP, from a semilocal warm-up, 4 runs (190 atoms): 979 to 1,542 s each on 16 vCPUs (AMD EPYC, Intel Xeon).", "HSE06 single point with a core hole, in VASP, from a semilocal warm-up, 6 runs (190 atoms): 748 to 1,529 s each on 16 vCPUs (AMD EPYC, Intel Xeon).", "PBEsol single points without a core hole and with each, in VASP, from a semilocal warm-up, 4 runs (190 atoms): 150 to 529 s each on 16 vCPUs (AMD EPYC).", "PBEsol single point without a core hole, in VASP, from a semilocal warm-up (190 atoms): 63 s on 16 vCPUs (Intel Xeon)."]}